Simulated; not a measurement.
{"material": "amorphous SiO₂/largely crystalline HfO₂ with an oxide layer of 75% B and 25% Zr", "family": "dipole layers between amorphous silica and largely crystalline hafnia", "design": {"dopant": "B", "codopant": "Zr", "share": 25}, "added_cations_1e14_per_cm2": {"B": 5.44, "Zr": 1.81}, "method": "Learned potentials made this structure. NEP89 quenched the two films, and PET-MAD relaxed them, and then, with every mass set to 25 u, melted the middle of the stack at 5000 K, held it at 3200 K for 4.5 ps, cooled it to 1400 K in 9 ps and then to 100 K, and relaxed it. r²SCAN at 500 eV (PAW, Γ point, dipole correction) then relaxed it for up to 12 steps, towards 0.12 eV/Å. Atoms tagged 0 stayed where the potentials put them, and those tagged 2 moved as one body. The undoped stacks' and crystalline oxides' values were calculated beforehand in the DFT code, with the same PAW files. A threshold shift is the vacuum step of a blank, which is the same stack with a layer of HfO₂, less this stack's.", "check_against_measurements": "This method missed its check: for six elements, differences between mean shifts were 0.32 V off, where 0.25 was allowed and predicting no change gives 0.44. That supports a large change's direction, and not its size. The other quantities are unchecked. No measured shift was compared for B. No measured shift was compared for Zr.", "limits": "There is no silicon channel, gate metal or fixed charge, and the layer was put at the interface by hand. The potentials have no explicit long-range electrostatics. PET-MAD's energies favour large dipoles more than r²SCAN's do, so it probably exaggerates differences between layers. The slab's free faces can set its gap. The melt's height is fixed by an assumed volume for each oxide, which the added thickness mostly repeats.", "note": "This is one small glass. Its step scatters from glass to glass by 0.6 to 1.2 V, depending on the layer, so only the mean of many is a prediction. A state's shares are as the DFT code divides it among the atoms, and another division would give other shares.", "zero_of_the_shifts": "The blank only adds HfO₂ to HfO₂, which should shift nothing, yet its vacuum step lies 0.26 ± 0.05 V from that of the stack with no layer, for an unknown cause. So the zero of these shifts is unsure by about that much, and those from the blank were mostly more negative than the measured ones. This layer's mean shift is negative from the blank and positive from the stack with no layer, so the calculation doesn't show which way it moves a threshold.", "threshold_shift_of_all_cells_V": {"mean": -0.006, "standard_error": 0.083, "cells": 126, "mean_from_the_stack_with_no_layer": 0.252}, "r2SCAN": {"vacuum_step_hafnia_less_silica_eV": -4.112, "slab_gap_eV": 2.213, "highest_filled_state_shares": {"Si": 0.05, "O": 0.94, "Hf": 0.0, "B": 0.01, "Zr": 0.0}, "lowest_empty_state_shares": {"Si": 0.0, "O": 0.4, "Hf": 0.6, "B": 0.0, "Zr": 0.0}, "threshold_shift_V": 1.71, "largest_force_left_eV_per_angstrom": 0.101, "dopants": {"B": {"effective_coordination_number": 3.13, "oxygen_bond_angstrom": 1.383, "share_of_its_oxygens_on_Si": 0.61, "share_of_its_oxygens_on_Hf": 0.28}, "Zr": {"effective_coordination_number": 4.3, "oxygen_bond_angstrom": 2.036, "share_of_its_oxygens_on_Si": 0.38, "share_of_its_oxygens_on_Hf": 0.5}}, "Si_O_Si_bridges": 39, "oxygens_on_one_Si": 18, "O_O_bonds": 0}, "structure_from_the_learned_potentials": {"cell_angstrom": [10.5, 10.5, 29.0], "elements": "Si O O O O O Si Si Si O O Si O O O O Si O Si O O Si Si O O O Si O O Si O O Si Si O Si O Si O O Si Si Si O O O O O Si O O O O O O O O O Si O O O Si O Si O Si O O O Si O Hf Hf Hf O O O O O O O O O O O O Hf Hf Hf O O Hf Hf Hf O Hf Hf O Hf Hf O O O O O Hf O O O Hf Hf O Hf O O O Hf O Hf O O O O O O O O Hf O O O O O O Hf Hf Hf O Hf O O O O O B O O B O Zr O Zr O O O O O B O B B O O B", "tags": "111000101110100101011000000101000111100011001001010100101011011010010101222211222112211111121122212121211122111121112212211112222212212122211122111111111111111111111", "positions_angstrom": [[9.702, 5.088, 11.303], [8.926, 5.167, 9.919], [3.951, 0.207, 9.306], [1.648, 9.165, 5.677], [3.771, 7.743, 5.299], [7.476, 1.032, 5.94], [4.942, 1.878, 13.746], [8.667, 5.42, 8.353], [9.344, 4.614, 14.039], [0.68, 0.081, 12.841], [5.952, 6.034, 14.194], [5.131, 8.196, 6.086], [9.415, 8.813, 11.771], [7.151, 5.95, 8.233], [3.136, 3.356, 7.242], [7.523, 7.611, 12.948], [9.757, 3.975, 6.331], [8.815, 4.477, 12.515], [4.71, 3.02, 7.214], [1.886, 1.771, 11.264], [2.05, 4.509, 9.267], [0.182, 9.459, 6.293], [2.316, 7.725, 5.995], [6.136, 0.165, 7.962], [9.752, 8.157, 5.956], [8.655, 4.036, 7.519], [6.038, 0.501, 6.402], [2.178, 9.631, 10.922], [9.465, 2.635, 5.526], [2.064, 4.646, 10.886], [4.958, 1.707, 6.276], [1.26, 6.576, 5.576], [10.224, 6.617, 6.141], [3.737, 9.524, 10.437], [3.57, 1.813, 12.886], [5.094, 4.784, 14.789], [8.535, 5.84, 14.735], [5.891, 5.716, 7.244], [1.317, 1.88, 8.544], [0.708, 3.971, 7.048], [5.34, 1.096, 9.162], [7.314, 6.866, 14.348], [0.189, 0.71, 8.703], [9.818, 6.382, 7.712], [5.51, 3.373, 14.106], [0.458, 9.828, 7.869], [9.933, 0.17, 5.577], [5.982, 1.2, 10.608], [9.016, 1.282, 6.293], [3.195, 3.669, 11.51], [6.062, 6.858, 6.07], [10.476, 0.412, 10.256], [9.345, 1.273, 7.914], [4.539, 5.926, 8.136], [3.746, 7.952, 9.9], [2.402, 7.455, 7.605], [10.179, 6.562, 11.771], [9.585, 5.311, 5.402], [1.19, 0.326, 11.328], [2.357, 6.021, 11.7], [4.741, 8.423, 7.657], [0.875, 10.473, 18.341], [7.816, 9.579, 15.531], [5.104, 2.772, 8.759], [8.019, 9.124, 12.563], [5.697, 9.625, 5.58], [1.774, 3.389, 8.113], [0.531, 4.195, 11.234], [5.662, 4.224, 6.644], [7.331, 7.985, 15.552], [3.788, 7.325, 8.412], [4.759, 9.824, 11.624], [4.342, 4.34, 23.261], [7.842, 9.593, 23.279], [6.091, 1.676, 22.164], [7.842, 0.561, 21.887], [4.76, 7.33, 17.839], [8.312, 9.839, 14.013], [6.093, 8.298, 23.648], [4.342, 3.087, 21.676], [7.845, 8.342, 21.694], [0.497, 4.904, 14.127], [4.36, 1.324, 15.187], [6.089, 5.488, 23.694], [6.088, 0.242, 23.7], [4.391, 1.978, 17.99], [6.089, 1.943, 20.052], [0.581, 3.162, 19.489], [4.234, 8.336, 19.484], [4.481, 3.201, 19.544], [6.126, 7.365, 20.017], [4.342, 0.56, 21.879], [9.953, 6.051, 18.191], [9.382, 0.468, 18.238], [4.341, 9.595, 23.276], [0.841, 0.561, 21.88], [0.841, 4.342, 23.267], [7.78, 3.116, 19.582], [4.344, 8.34, 21.693], [2.901, 0.446, 18.54], [7.84, 4.34, 23.265], [9.342, 4.353, 19.253], [2.591, 0.244, 23.697], [2.698, 8.78, 18.138], [6.543, 10.449, 16.047], [7.981, 6.738, 18.064], [2.593, 6.93, 22.174], [9.588, 3.048, 23.64], [9.543, 1.88, 20.031], [1.266, 5.112, 19.216], [6.13, 0.736, 17.764], [7.978, 8.26, 19.589], [9.594, 8.301, 23.65], [6.061, 5.969, 17.886], [9.297, 3.244, 14.902], [9.592, 9.59, 19.746], [7.842, 5.816, 21.881], [9.591, 1.679, 22.168], [5.517, 4.836, 16.379], [9.593, 6.932, 22.175], [2.593, 5.489, 23.694], [2.555, 6.952, 19.973], [7.129, 9.927, 11.577], [4.8, 10.118, 18.823], [2.5, 2.206, 19.81], [2.593, 3.049, 23.632], [0.837, 3.088, 21.682], [9.592, 0.244, 23.701], [2.592, 1.678, 22.163], [7.841, 3.089, 21.679], [2.158, 2.283, 15.473], [9.591, 5.489, 23.694], [0.843, 5.813, 21.88], [9.722, 7.11, 20.035], [0.842, 8.339, 21.693], [0.496, 3.281, 15.897], [0.841, 9.595, 23.275], [6.092, 6.931, 22.173], [6.09, 3.046, 23.634], [0.953, 8.745, 19.564], [6.218, 4.386, 19.19], [3.533, 5.077, 14.444], [4.343, 5.814, 21.876], [2.592, 8.301, 23.647], [5.983, 0.942, 13.012], [2.501, 5.67, 19.393], [0.736, 8.151, 13.105], [3.62, 4.974, 19.117], [0.67, 9.5, 13.644], [2.604, 9.801, 20.249], [1.712, 8.768, 16.351], [0.428, 7.754, 17.73], [2.07, 6.149, 13.685], [0.289, 4.996, 16.779], [2.79, 0.2, 16.468], [7.803, 1.952, 17.948], [0.189, 2.346, 17.685], [2.44, 7.511, 15.118], [10.259, 7.842, 12.154], [9.015, 9.966, 16.577], [5.938, 0.231, 11.7], [3.084, 1.303, 15.648], [0.627, 9.648, 14.963], [7.41, 9.961, 18.713], [2.916, 2.396, 11.882]]}, "structure_after_r2SCAN": {"cell_angstrom": [10.5, 10.5, 29.0], "elements": "Si O O O O O Si Si Si O O Si O O O O Si O Si O O Si Si O O O Si O O Si O O Si Si O Si O Si O O Si Si Si O O O O O Si O O O O O O O O O Si O O O Si O Si O Si O O O Si O Hf Hf Hf O O O O O O O O O O O O Hf Hf Hf O O Hf Hf Hf O Hf Hf O Hf Hf O O O O O Hf O O O Hf Hf O Hf O O O Hf O Hf O O O O O O O O Hf O O O O O O Hf Hf Hf O Hf O O O O O B O O B O Zr O Zr O O O O O B O B B O O B", "tags": "111000101110100101011000000101000111100011001001010100101011011010010101222211222112211111121122212121211122111121112212211112222212212122211122111111111111111111111", "positions_angstrom": [[9.635, 4.806, 11.323], [8.967, 5.204, 9.943], [3.914, 0.197, 9.319], [1.648, 9.165, 5.677], [3.771, 7.743, 5.299], [7.476, 1.032, 5.94], [4.694, 1.523, 13.852], [8.667, 5.42, 8.353], [9.092, 3.988, 13.943], [0.392, -0.156, 12.758], [5.633, 5.66, 14.326], [5.131, 8.196, 6.086], [9.177, 8.31, 11.768], [7.151, 5.95, 8.233], [3.136, 3.356, 7.242], [7.224, 7.185, 12.966], [9.757, 3.975, 6.331], [8.734, 3.944, 12.368], [4.71, 3.02, 7.214], [1.698, 1.636, 11.362], [2.094, 4.449, 9.319], [0.182, 9.459, 6.293], [2.316, 7.725, 5.995], [6.136, 0.165, 7.962], [9.752, 8.157, 5.956], [8.655, 4.036, 7.519], [6.038, 0.501, 6.402], [2.07, 9.566, 10.88], [9.465, 2.635, 5.526], [2.052, 4.475, 10.931], [4.958, 1.707, 6.276], [1.26, 6.576, 5.576], [10.224, 6.617, 6.141], [3.636, 9.49, 10.408], [3.308, 1.56, 13.028], [4.736, 4.432, 14.896], [8.22, 5.2, 14.584], [5.891, 5.716, 7.244], [1.317, 1.88, 8.544], [0.708, 3.971, 7.048], [5.334, 1.062, 9.175], [7.081, 6.345, 14.327], [0.189, 0.71, 8.703], [9.818, 6.382, 7.712], [5.184, 3.02, 14.271], [0.458, 9.828, 7.869], [9.933, 0.17, 5.577], [5.98, 1.02, 10.639], [9.016, 1.282, 6.293], [3.12, 3.445, 11.6], [6.062, 6.858, 6.07], [10.352, 0.351, 10.223], [9.345, 1.273, 7.914], [4.539, 5.926, 8.136], [3.708, 7.925, 9.901], [2.402, 7.455, 7.605], [10.085, 6.134, 12.212], [9.585, 5.311, 5.402], [1.021, 0.187, 11.315], [2.258, 5.797, 11.855], [4.741, 8.423, 7.657], [0.532, 9.844, 18.457], [7.748, 8.965, 15.564], [5.104, 2.772, 8.759], [7.802, 8.68, 12.582], [5.697, 9.625, 5.58], [1.774, 3.389, 8.113], [0.507, 4.0, 11.2], [5.662, 4.224, 6.644], [7.297, 7.386, 15.585], [3.788, 7.325, 8.412], [4.599, 9.75, 11.649], [3.989, 3.648, 23.357], [7.489, 8.901, 23.376], [5.739, 0.984, 22.261], [7.489, -0.131, 21.983], [4.412, 6.756, 17.918], [8.228, 9.296, 14.062], [5.741, 7.606, 23.745], [3.99, 2.395, 21.773], [7.493, 7.65, 21.79], [0.239, 4.261, 14.219], [4.132, 0.816, 15.27], [5.737, 4.796, 23.79], [5.736, -0.45, 23.797], [4.107, 1.34, 18.084], [5.75, 1.262, 20.168], [0.236, 2.484, 19.525], [3.848, 7.704, 19.542], [4.157, 2.53, 19.64], [5.763, 6.695, 20.116], [3.989, -0.132, 21.975], [9.574, 5.388, 18.296], [9.043, -0.186, 18.352], [3.989, 8.902, 23.372], [0.489, -0.131, 21.976], [0.489, 3.65, 23.363], [7.44, 2.442, 19.683], [3.992, 7.648, 21.789], [2.596, -0.194, 18.613], [7.488, 3.648, 23.361], [9.009, 3.686, 19.406], [2.239, -0.448, 23.793], [2.301, 8.173, 18.161], [6.482, 9.84, 16.094], [7.604, 6.07, 18.192], [2.241, 6.238, 22.27], [9.236, 2.356, 23.736], [9.205, 1.194, 20.12], [0.968, 4.417, 19.248], [5.818, 0.054, 17.761], [7.633, 7.59, 19.68], [9.242, 7.608, 23.746], [5.66, 5.351, 18.073], [9.008, 2.604, 14.796], [9.237, 8.936, 19.866], [7.49, 5.124, 21.977], [9.238, 0.987, 22.265], [5.145, 4.375, 16.493], [9.241, 6.239, 22.271], [2.241, 4.797, 23.79], [2.199, 6.278, 20.052], [6.96, 9.635, 11.703], [4.492, 9.459, 18.875], [2.173, 1.543, 19.899], [2.24, 2.357, 23.728], [0.485, 2.396, 21.779], [9.24, -0.448, 23.797], [2.239, 0.985, 22.259], [7.489, 2.396, 21.776], [1.937, 1.801, 15.67], [9.239, 4.797, 23.791], [0.491, 5.121, 21.977], [9.336, 6.432, 20.168], [0.49, 7.647, 21.789], [0.159, 2.673, 15.875], [0.489, 8.903, 23.372], [5.74, 6.239, 22.269], [5.738, 2.354, 23.73], [0.602, 8.089, 19.671], [5.889, 3.694, 19.303], [3.183, 4.78, 14.579], [3.991, 5.121, 21.972], [2.239, 7.609, 23.743], [5.821, 0.743, 13.074], [2.186, 5.004, 19.449], [0.619, 7.965, 13.099], [3.348, 4.356, 19.197], [0.541, 9.306, 13.598], [2.284, 9.113, 20.326], [1.05, 8.393, 16.486], [-0.011, 7.123, 17.916], [1.65, 5.738, 13.775], [-0.216, 4.297, 16.876], [2.54, -0.322, 16.583], [7.462, 1.276, 18.052], [-0.172, 1.7, 17.739], [1.571, 6.937, 15.388], [10.108, 7.498, 12.276], [8.996, 9.255, 16.621], [5.822, 0.05, 11.742], [2.858, 0.801, 15.777], [0.611, 9.514, 14.909], [7.117, 9.265, 18.693], [2.75, 2.196, 11.987]]}, "run_times": ["melt and quench of 2 cells with the learned potential PET-MAD, 64 runs (165 atoms): 2,003 to 8,393 s each on 4 vCPUs (AMD EPYC, Intel Xeon).", "r²SCAN relaxation, 128 runs (165 atoms): 113 to 844 s each on 16 vCPUs (AMD EPYC, Intel Xeon).", "HSE06 single point, 4 runs (165 atoms): 447 to 680 s each on 16 vCPUs (AMD EPYC, Intel Xeon)."]}